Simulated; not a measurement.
{"formula": "La2IrAuC", "space_group": "P4/mmm", "property": "band gap", "method": {"name": "HSE06, without phonons or spin–orbit coupling", "program": "dft", "known_error": "In our tests HSE06 closed several narrow gaps, of up to 0.3 eV, and an optical one of 0.75 eV. A zero can also be false where the real crystal has a lower symmetry."}, "structure": {"cell": {"a": 5.382, "c": 3.853}, "sites": [["La", "2e", 0, 0.5, 0.5], ["Ir", "1a", 0, 0, 0], ["Au", "1c", 0.5, 0.5, 0], ["C", "1b", 0, 0, 0.5]], "relaxed_in": "r²SCAN", "starting_structure": "a calculated one from the Alexandria database"}, "values": {"band_gap_eV": 0.0, "band_gap_with_spin_orbit_eV": null}, "ground_state": {"method": "r²SCAN", "program": "dft", "energy_above_hull_meV_per_atom": 0, "band_gap_eV": 0.0, "band_gap_with_spin_orbit_eV": 0.0, "magnetic_order": "none"}, "notes_on_the_results": {"notes": ["HSE06 with spin–orbit coupling wasn't run, since so plain a metal would have no gap with it either."]}, "run_times": {"this_property": ["HSE06 single point with band energies (5 atoms, 175 k-points, bands at 6 k-points): 17 s on 16 vCPUs (AMD EPYC)."]}}